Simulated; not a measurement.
{"formula": "TmAgP2Se6", "space_group": "P-31c", "property": "relaxed structure and formation energy", "method": {"name": "r²SCAN+rVV10", "program": "our DFT code", "known_error": "On layered crystals in our tests, it missed measured formation enthalpies by 0.08 eV per atom and volumes by 1.9% on average. Its competing phases and elements may have used any of our builds. Put on one zero, their energies agreed within 0.13 meV per atom in nine of ten, but about one magnetic run in fifty ended in another state."}, "notes": ["A learned potential took the relaxation's first steps, and DFT finished it. No distortion of lower symmetry was looked for, except any that an order of spins or orbitals brings, so the crystal may be unstable against one.", "The hull is built from a list of measured and predicted phases of these elements, in the same method. Most of those were relaxed by a learned potential and then loosely by DFT, which in a few left the potential's cell as it was.", "Through its 6 Se, Ag shares edges with 3 Tm, and corners with 6 P. Through its 6 Se, Tm shares edges with 3 Ag, and corners with 6 P. Through its 3 Se, P shares corners with 3 Ag and 3 Tm.", "Our list of phases has no other structure of this formula, so none was compared.", "Tm is calculated as trivalent, with its 4f electrons held in the core, so their moment and levels are left out. Its PAW file is pslibrary's, regenerated with an added f projector that was set by agreement with VASP.", "Holding 4f in the core leaves false steps in formation energy from one lanthanide to the next. The energy above the hull mostly cancels these steps. A frozen 4f shell overstates the lanthanides' contraction. In our r²SCAN tests against measured cells, insulators' volumes were typically 2% too large with Pr or Nd and 1 to 2% too small with Dy to Tm, against 0.5% too large with Y, La or Lu. Tm's empty 4f level may really lie below the conduction band, and narrow the gap.", "r²SCAN+rVV10 puts Cu's and Ag's filled d levels too high, so such a compound's gap is typically 0.6 to 1.1 eV too narrow, and can close."], "structure": {"cell": {"a": 6.555, "c": 13.473}, "sites": [["Ag", "2c", "1/3", "2/3", 0.25], ["Tm", "2a", 0, 0, 0.25], ["P", "4f", "1/3", "2/3", 0.6663], ["Se", "12i", 0.02, 0.3423, 0.6177]], "relaxed_in": "r²SCAN+rVV10", "before_relaxation": {"source": "a calculated one from the Materials Project", "space_group": "P-31c", "cell": {"a": 6.605, "c": 14.169}, "sites": [["Ag", "2c", "1/3", "2/3", 0.25], ["Tm", "2a", 0, 0, 0.25], ["P", "4f", "1/3", "2/3", 0.6706], ["Se", "12i", 0.0223, 0.3445, 0.6247]]}}, "values": {"formation_energy_eV_per_atom": -0.669, "energy_above_hull_meV_per_atom": 0, "band_gap_eV": 1.91, "gap_is_direct": false, "least_direct_gap_eV": 2.01, "density_g_per_cm3": 5.38, "volume_Å3_per_atom": 25.07, "magnetic_order_without_4f_moments": "none", "dimensions_of_bonding": 2, "is_polar": false, "nearest_neighbours_Å": {"P–Se": 2.19, "Tm–Se": 2.82, "Ag–Se": 2.9}, "neighbours": {"Ag": "6 Se at 2.90 Å [AgSe₆ octahedron, angles 86 to 95°]", "Tm": "6 Se at 2.82 Å [TmSe₆ octahedron, angles 84 to 99°]", "P": "3 Se at 2.19 Å and 1 P at 2.25 Å", "Se": "1 P at 2.19 Å, 1 Tm at 2.82 Å and 1 Ag at 2.90 Å"}, "shortest_distances_of_other_pairs_Å": {"Ag–Tm": 3.78}, "lowest_mixture_of_other_formulas": [{"formula": "TmPSe4", "space_group": "P-1", "share_of_atoms": 0.6, "formation_energy_eV_per_atom": -0.969, "structure_is_from": "OQMD"}, {"formula": "Ag2PSe3", "space_group": "P2_12_12_1", "share_of_atoms": 0.3, "formation_energy_eV_per_atom": -0.162, "structure_is_from": "the Materials Project"}, {"formula": "PSe", "space_group": "P2_1/c", "share_of_atoms": 0.1, "formation_energy_eV_per_atom": -0.082, "structure_is_from": "the Materials Project"}], "energy_above_that_mixture_meV_per_atom": -31}, "notes_on_the_results": {"notes": ["The strongest bonds, judged by their lengths, form layers, and the shortest contact between those is Se–Se at 3.85 Å.", "The formation energy is relative to fcc Ag, hcp Tm (taken without spin, though weak 5d moments would lower that metal by about 25 meV per atom in r²SCAN with 4f frozen), black P (measured enthalpies usually start from red P or else from white P, which lies higher) and trigonal Se.", "No moments survive from a start with parallel spins.", "The band gap is indirect, from a point near k = (0.21, 0.17, 0.12) to a point near k = (0.62, −0.29, 0.11). At their nearest, the two edges' k-points lie 0.25 Å⁻¹ apart. The least direct gap lies at a point near k = (0.56, −0.26, 0.03). Here k is in the reciprocal axes of the conventional cell."]}, "run_times": {"relaxation_and_ground_state": ["The learned potential PET-OMat, first guess at the structure, which DFT may not use (20 atoms): 12 s on 4 vCPUs (AMD EPYC).", "Our DFT code, r²SCAN+rVV10 single point (20 atoms, 32 k-points, spin-polarised): 16 s on 16 vCPUs (AMD EPYC).", "Our DFT code, r²SCAN+rVV10 relaxation, 3 runs (20 atoms): from 12 s (32 k-points, 2 steps) to 19 s (108 k-points, 2 steps) on 16 vCPUs (AMD EPYC), summing to 50 s.", "Our DFT code, r²SCAN+rVV10 single point with band energies, 3 runs (20 atoms, 32 k-points): from 14 s (bands at 24 k-points) to 19 s (bands at 40 k-points) on 16 vCPUs (AMD EPYC), summing to 50 s.", "Together these used 32 vCPU-minutes."]}}